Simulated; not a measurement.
{"material": "K₀.₅Na₀.₅TaO₃/BaTiO₃ on DyScO₃(001)", "family": "junctions of perovskite oxides", "design": {"substrate": "DyScO3", "face": "001", "first": "K0.5Na0.5TaO3", "second": "BaTiO3"}, "junction": "K₀.₅Na₀.₅TaO₃/BaTiO₃ on DyScO₃(001)", "structure": "perovskite", "substrate": "DyScO₃", "face": "(001)", "method": {"program": "dft", "version": "0.2.0 for most permittivities and relaxations of superlattices", "settings": "PAW at 520 eV. Each layer is relaxed in r²SCAN as a strained bulk crystal. Its band edges are those of a dielectric-dependent hybrid, which is PBE0 with its share of exact exchange set once to the inverse of the layer's electronic permittivity in r²SCAN. r²SCAN adds the shifts from a finer k-mesh and from spin–orbit coupling. The potentials at the atoms of an r²SCAN superlattice line up the two layers, whose middles are held while the interfaces relax, and the barriers are the mean of its two interfaces'."}, "check_against_measurements": {"summary": "The barrier for holes was compared with five measured junctions (Schafranek et al., 2011; Treske et al., 2015; Baniecki et al., 2017; Kim et al., 2019; Hoffmann et al., 2026), which are too few for a verdict. Two of the five are photoemission values that their authors think 0.3 and 0.4 eV too small, and two more junctions were left out since laboratories disagree. Its mean error was 0.58 eV in a value, more than the measured values' mean size of 0.34 eV, and 0.43 eV in a change between two junctions, which beats predicting no change (0.73 eV) only through one of the five. Two barriers calculated as 1.1 eV were measured as 0.16 and 0.30 eV, and one calculated as −0.54 eV as 0.15 eV. HSE06, which hadn't been chosen beforehand, did better on the same five, with 0.37 eV in a value and 0.16 eV in a change. The barrier for electrons did worse than predicting no change, with a mean error of 1.2 eV on six junctions, whose values were derived from valence offsets and gaps, or from tunnelling fits that their authors call underestimates (Kim et al., 2017 and 2019; Cho et al., 2021). Alloys and the gaps are unchecked.", "properties": {"barrier for holes": {"bar": "missed, with too few cases, an error in a change of 0.43 eV, against a bar of 0.35 and 0.73 for predicting no change, and an error in a value of 0.58 eV, against a bar of 0.17", "least_change_taken_as_resolved": "0.75 eV"}}, "failed": {"barrier for electrons": "an error in a change of 0.83 eV, against a bar of 0.13 and 0.27 for predicting no change"}}, "warnings": "An alloy is one small ordered cell, the interfaces are undoped, and the atoms don't vibrate. Whether a layer could be grown, or would relax its strain, separate or take another structure, is untested. Each bulk layer keeps a centre of inversion, so a ferroelectric is calculated unpolarised. The superlattice's free planes can polarise. In five junctions with a titanate, barring their moves in the plane changed the r²SCAN line-up by up to 0.05 eV. Relaxed in the DFT code's r²SCAN, eleven alloys' lattice constants lay from 0.1% below to 0.8% above the interpolated ones, so an alloy's strains can be out by that much. Two B cations in equal amounts are in rock-salt order, whose gap may be far from a random alloy's. The layers share an AO plane at one interface and a BO₂ plane at the other, and the barriers are the mean of the two. Those planes leave no charge even where the cations' valences differ, so any electron gas is left out.", "definitions": "The barrier for electrons is the second layer's conduction edge less the first's, and that for holes is the first's valence edge less the second's. Of the four methods, the last is the result, and the only one that the check against measurements speaks of. The substrate only sets the lattice in the plane. Strain is positive under tension, against a lattice that in an alloy is interpolated linearly between calculated ones.", "barriers_from_the_first_layer_into_the_second_eV": {"r²SCAN": {"electrons": -0.262, "holes": -0.31}, "HSE06": {"electrons": -0.187, "holes": -0.282}, "dielectric-dependent hybrid": {"electrons": -0.344, "holes": -0.535}, "that hybrid with spin–orbit coupling": {"electrons": -0.212, "holes": -0.537}}, "calculated_alignment": "straddling (type I)", "layers": [{"material": "K₀.₅Na₀.₅TaO₃", "is_an_ordered_model_of_an_alloy": true, "strains_along_the_cell_vectors_in_the_plane_percent": [0.0, 0.0], "principal_strains_in_the_plane_percent": [0.0, 0.0], "strain_along_the_growth_percent": 1.03, "mean_bonds_A": {"Ta–O": 1.976}, "mean_B_O_B_angles_degrees": {"in the plane": 176.8, "across the plane": 177.8}, "electronic_permittivity_r2scan": 4.76, "share_of_exact_exchange": 0.21, "orbitals_of_the_edges_r2scan": {"valence": {"O 2p": 1.0}, "conduction": {"Ta 5d": 0.999}}, "gap_eV": {"r²SCAN": 2.736, "HSE06": 3.693, "dielectric-dependent hybrid": 4.089, "that hybrid with spin–orbit coupling": 3.946}, "structure_before_relaxing_A": {"symbols": ["O", "O", "O", "O", "O", "O", "O", "O", "O", "O", "O", "O", "Ta", "Ta", "Ta", "Ta", "K", "Na", "K", "Na"], "cell": [[5.567, 0.0, 0.0], [0.0, 5.567, 0.0], [0.0, 0.0, 7.873]], "positions": [[1.252575, 1.530925, -0.196823], [4.036075, 1.252575, 0.196823], [1.530925, 4.314425, -0.196823], [4.314425, 4.036075, 0.196823], [0.278353, 0.0, 1.96825], [2.505147, 2.7835, 1.96825], [1.252575, 1.530925, 4.133323], [4.036075, 1.252575, 3.739677], [1.530925, 4.314425, 4.133323], [4.314425, 4.036075, 3.739677], [-0.278353, 0.0, 5.90475], [3.061853, 2.7835, 5.90475], [0.0, 0.0, 0.0], [2.7835, 2.7835, 0.0], [0.0, 0.0, 3.9365], [2.7835, 2.7835, 3.9365], [2.7835, 0.0, 1.96825], [0.0, 2.7835, 1.96825], [2.7835, 0.0, 5.90475], [0.0, 2.7835, 5.90475]]}, "structure_after_relaxing_A": {"symbols": ["O", "O", "O", "O", "O", "O", "O", "O", "O", "O", "O", "O", "Ta", "Ta", "Ta", "Ta", "K", "Na", "K", "Na"], "cell": [[5.567, 0.0, 0.0], [0.0, 5.567, 0.0], [0.0, 0.0, 7.953786]], "positions": [[1.34385, 1.43965, 7.916644], [4.151273, 1.36775, -0.00194], [1.415727, 4.19925, 7.955727], [4.22315, 4.12735, 0.037143], [0.020175, 0.032599, 1.988447], [2.753797, 2.760869, 1.988447], [1.34385, 1.43965, 4.014036], [4.151273, 1.36775, 3.978834], [1.415727, 4.19925, 3.974953], [4.22315, 4.12735, 3.93975], [5.546825, -0.032599, 5.96534], [2.813203, 2.806131, 5.96534], [-0.0, 0.0, 0.0], [2.7835, 2.7835, 0.0], [-0.0, 0.0, 3.976893], [2.7835, 2.7835, 3.976893], [2.786238, -0.002711, 1.988447], [0.003369, 2.779999, 1.988447], [2.780762, 0.002711, 5.96534], [-0.003369, 2.787001, 5.96534]]}}, {"material": "BaTiO₃", "is_an_ordered_model_of_an_alloy": false, "strains_along_the_cell_vectors_in_the_plane_percent": [-1.45, -1.45], "principal_strains_in_the_plane_percent": [-1.45, -1.45], "strain_along_the_growth_percent": 1.09, "mean_bonds_A": {"Ti–O": 1.985}, "mean_B_O_B_angles_degrees": {"in the plane": 180.0, "across the plane": 180.0}, "electronic_permittivity_r2scan": 6.02, "share_of_exact_exchange": 0.166, "orbitals_of_the_edges_r2scan": {"valence": {"O 2p": 1.0}, "conduction": {"Ti 3d": 1.0}}, "gap_eV": {"r²SCAN": 2.164, "HSE06": 3.224, "dielectric-dependent hybrid": 3.209, "that hybrid with spin–orbit coupling": 3.198}, "structure_before_relaxing_A": {"symbols": ["O", "O", "O", "O", "O", "O", "O", "O", "O", "O", "O", "O", "Ti", "Ti", "Ti", "Ti", "Ba", "Ba", "Ba", "Ba"], "cell": [[5.567, 0.0, 0.0], [0.0, 5.567, 0.0], [0.0, 0.0, 8.05839]], "positions": [[1.252575, 1.530925, -0.201482], [4.036075, 1.252575, 0.201482], [1.530925, 4.314425, -0.201482], [4.314425, 4.036075, 0.201482], [0.278319, 0.0, 2.014597], [2.505181, 2.7835, 2.014597], [1.252575, 1.530925, 4.230677], [4.036075, 1.252575, 3.827713], [1.530925, 4.314425, 4.230677], [4.314425, 4.036075, 3.827713], [-0.278319, 0.0, 6.043792], [3.061819, 2.7835, 6.043792], [0.0, 0.0, 0.0], [2.7835, 2.7835, 0.0], [0.0, 0.0, 4.029195], [2.7835, 2.7835, 4.029195], [2.7835, 0.0, 2.014597], [0.0, 2.7835, 2.014597], [2.7835, 0.0, 6.043792], [0.0, 2.7835, 6.043792]]}, "structure_after_relaxing_A": {"symbols": ["O", "O", "O", "O", "O", "O", "O", "O", "O", "O", "O", "O", "Ti", "Ti", "Ti", "Ti", "Ba", "Ba", "Ba", "Ba"], "cell": [[5.567, 0.0, 0.0], [0.0, 5.567, 0.0], [0.0, 0.0, 8.074973]], "positions": [[1.391742, 1.391782, 8.074937], [4.175242, 1.391718, 3.6e-05], [1.391758, 4.175282, 8.074937], [4.175258, 4.175218, 3.6e-05], [3e-06, 4e-06, 2.018743], [2.783497, 2.783504, 2.018743], [1.391742, 1.391782, 4.037522], [4.175242, 1.391718, 4.037451], [1.391758, 4.175282, 4.037522], [4.175258, 4.175218, 4.037451], [5.566997, -4e-06, 6.056229], [2.783503, 2.783496, 6.056229], [0.0, 0.0, 0.0], [2.7835, 2.7835, 0.0], [0.0, 0.0, 4.037486], [2.7835, 2.7835, 4.037486], [2.78347, -1e-06, 2.018743], [3e-05, 2.783499, 2.018743], [2.78353, 1e-06, 6.056229], [-3e-05, 2.783501, 6.056229]]}}], "superlattice": {"thicknesses_A": {"BaTiO₃": 22.2, "K₀.₅Na₀.₅TaO₃": 25.8}, "atoms_held": [1, 3, 6, 8, 11, 14, 17, 20, 23, 26, 29, 31, 34, 36, 39, 42, 45, 48, 51, 53, 56, 59, 63, 66, 70, 73, 76, 79, 82, 85, 89, 92, 95, 98, 102, 105, 108, 111, 115, 118], "structure_before_relaxing_A": {"symbols": ["O", "O", "O", "O", "O", "O", "O", "O", "O", "O", "O", "O", "O", "O", "O", "O", "O", "O", "O", "O", "O", "O", "O", "O", "O", "O", "O", "O", "O", "O", "O", "O", "O", "Ti", "Ti", "Ti", "Ti", "Ti", "Ti", "Ti", "Ti", "Ti", "Ti", "Ti", "Ba", "Ba", "Ba", "Ba", "Ba", "Ba", "Ba", "Ba", "Ba", "Ba", "Ba", "O", "O", "O", "O", "O", "O", "O", "O", "O", "O", "O", "O", "O", "O", "O", "O", "O", "O", "O", "O", "O", "O", "O", "O", "O", "O", "O", "O", "O", "O", "O", "O", "O", "O", "O", "O", "O", "O", "O", "Ta", "Ta", "Ta", "Ta", "Ta", "Ta", "Ta", "Ta", "Ta", "Ta", "Ta", "Ta", "Ta", "K", "K", "K", "Na", "Na", "Na", "K", "K", "K", "K", "Na", "Na", "Na"], "cell": [[5.567, 0.0, 0.0], [0.0, 5.567, 0.0], [0.0, 0.0, 48.05598]], "positions": [[1.391742, 1.391782, 48.055944], [1.391742, 1.391782, 8.074937], [1.391742, 1.391782, 16.14991], [4.175242, 1.391718, 8.075009], [4.175242, 1.391718, 16.149982], [1.391758, 4.175282, 48.055944], [1.391758, 4.175282, 8.074937], [1.391758, 4.175282, 16.14991], [4.175258, 4.175218, 8.075009], [4.175258, 4.175218, 16.149982], [3e-06, 4e-06, 2.018743], [3e-06, 4e-06, 10.093716], [3e-06, 4e-06, 18.168689], [2.783497, 2.783504, 2.018743], [2.783497, 2.783504, 10.093716], [2.783497, 2.783504, 18.168689], [1.391742, 1.391782, 4.037522], [1.391742, 1.391782, 12.112495], [1.391742, 1.391782, 20.187468], [4.175242, 1.391718, 4.037451], [4.175242, 1.391718, 12.112424], [4.175242, 1.391718, 20.187397], [1.391758, 4.175282, 4.037522], [1.391758, 4.175282, 12.112495], [1.391758, 4.175282, 20.187468], [4.175258, 4.175218, 4.037451], [4.175258, 4.175218, 12.112424], [4.175258, 4.175218, 20.187397], [5.566997, 5.566996, 6.056229], [5.566997, 5.566996, 14.131202], [2.783503, 2.783496, 6.056229], [2.783503, 2.783496, 14.131202], [2.783503, 2.783496, 22.206175], [0.0, -0.0, 0.0], [0.0, -0.0, 8.074973], [0.0, -0.0, 16.149946], [2.7835, 2.7835, 8.074973], [2.7835, 2.7835, 16.149946], [0.0, -0.0, 4.037486], [0.0, -0.0, 12.112459], [0.0, -0.0, 20.187432], [2.7835, 2.7835, 4.037486], [2.7835, 2.7835, 12.112459], [2.7835, 2.7835, 20.187432], [2.78347, 5.566999, 2.018743], [2.78347, 5.566999, 10.093716], [2.78347, 5.566999, 18.168689], [3e-05, 2.783499, 2.018743], [3e-05, 2.783499, 10.093716], [3e-05, 2.783499, 18.168689], [2.78353, 1e-06, 6.056229], [2.78353, 1e-06, 14.131202], [5.56697, 2.783501, 6.056229], [5.56697, 2.783501, 14.131202], [5.56697, 2.783501, 22.206175], [1.34385, 1.43965, 24.15748], [1.34385, 1.43965, 32.111266], [1.34385, 1.43965, 40.065052], [4.151273, 1.36775, 24.192682], [4.151273, 1.36775, 32.146468], [4.151273, 1.36775, 40.100254], [4.151273, 1.36775, 48.05404], [1.415727, 4.19925, 24.196563], [1.415727, 4.19925, 32.150349], [1.415727, 4.19925, 40.104135], [4.22315, 4.12735, 24.231765], [4.22315, 4.12735, 32.185551], [4.22315, 4.12735, 40.139337], [4.22315, 4.12735, 0.037143], [0.020175, 0.032599, 26.183069], [0.020175, 0.032599, 34.136855], [0.020175, 0.032599, 42.090641], [2.753797, 2.760869, 26.183069], [2.753797, 2.760869, 34.136855], [2.753797, 2.760869, 42.090641], [1.34385, 1.43965, 28.208658], [1.34385, 1.43965, 36.162444], [1.34385, 1.43965, 44.11623], [4.151273, 1.36775, 28.173456], [4.151273, 1.36775, 36.127242], [4.151273, 1.36775, 44.081028], [1.415727, 4.19925, 28.169575], [1.415727, 4.19925, 36.123361], [1.415727, 4.19925, 44.077147], [4.22315, 4.12735, 28.134372], [4.22315, 4.12735, 36.088158], [4.22315, 4.12735, 44.041944], [5.546825, 5.534401, 22.206176], [5.546825, 5.534401, 30.159962], [5.546825, 5.534401, 38.113748], [5.546825, 5.534401, 46.067534], [2.813203, 2.806131, 30.159962], [2.813203, 2.806131, 38.113748], [2.813203, 2.806131, 46.067534], [0.0, 0.0, 24.194622], [0.0, 0.0, 32.148408], [0.0, 0.0, 40.102194], [2.7835, 2.7835, 24.194622], [2.7835, 2.7835, 32.148408], [2.7835, 2.7835, 40.102194], [2.7835, 2.7835, -0.0], [0.0, 0.0, 28.171515], [0.0, 0.0, 36.125301], [0.0, 0.0, 44.079087], [2.7835, 2.7835, 28.171515], [2.7835, 2.7835, 36.125301], [2.7835, 2.7835, 44.079087], [2.786238, 5.564289, 26.183069], [2.786238, 5.564289, 34.136855], [2.786238, 5.564289, 42.090641], [0.003369, 2.779999, 26.183069], [0.003369, 2.779999, 34.136855], [0.003369, 2.779999, 42.090641], [2.780762, 0.002711, 22.206176], [2.780762, 0.002711, 30.159962], [2.780762, 0.002711, 38.113748], [2.780762, 0.002711, 46.067534], [5.563631, 2.787001, 30.159962], [5.563631, 2.787001, 38.113748], [5.563631, 2.787001, 46.067534]]}, "structure_after_relaxing_A": {"symbols": ["O", "O", "O", "O", "O", "O", "O", "O", "O", "O", "O", "O", "O", "O", "O", "O", "O", "O", "O", "O", "O", "O", "O", "O", "O", "O", "O", "O", "O", "O", "O", "O", "O", "Ti", "Ti", "Ti", "Ti", "Ti", "Ti", "Ti", "Ti", "Ti", "Ti", "Ti", "Ba", "Ba", "Ba", "Ba", "Ba", "Ba", "Ba", "Ba", "Ba", "Ba", "Ba", "O", "O", "O", "O", "O", "O", "O", "O", "O", "O", "O", "O", "O", "O", "O", "O", "O", "O", "O", "O", "O", "O", "O", "O", "O", "O", "O", "O", "O", "O", "O", "O", "O", "O", "O", "O", "O", "O", "O", "Ta", "Ta", "Ta", "Ta", "Ta", "Ta", "Ta", "Ta", "Ta", "Ta", "Ta", "Ta", "Ta", "K", "K", "K", "Na", "Na", "Na", "K", "K", "K", "K", "Na", "Na", "Na"], "cell": [[5.567, 0.0, 0.0], [0.0, 5.567, 0.0], [0.0, 0.0, 48.05598]], "positions": [[1.377262, 1.387335, 48.050502], [1.391742, 1.391782, 8.074937], [1.397906, 1.428114, 16.143705], [4.175242, 1.391718, 8.075009], [4.168972, 1.428331, 16.14374], [1.377924, 4.179439, 48.054966], [1.391758, 4.175282, 8.074937], [1.386386, 4.212893, 16.144179], [4.175258, 4.175218, 8.075009], [4.180917, 4.213131, 16.14436], [0.002444, -0.007359, 2.084306], [3e-06, 4e-06, 10.093716], [-6.8e-05, -0.001585, 18.163436], [2.783914, 2.775637, 1.973974], [2.783497, 2.783504, 10.093716], [2.783434, 2.781866, 18.16195], [1.396643, 1.365113, 4.044585], [1.391742, 1.391782, 12.112495], [1.371079, 1.355053, 20.169794], [4.178566, 1.363825, 4.044269], [4.175242, 1.391718, 12.112424], [4.195539, 1.355346, 20.16833], [1.410466, 4.13306, 4.043768], [1.391758, 4.175282, 12.112495], [1.394417, 4.120812, 20.164601], [4.165609, 4.134979, 4.0425], [4.175258, 4.175218, 12.112424], [4.172569, 4.121366, 20.163106], [5.567922, 5.559858, 6.097777], [5.566997, 5.566996, 14.131202], [2.784209, 2.777706, 6.049469], [2.783503, 2.783496, 14.131202], [2.786413, 2.77878, 22.228176], [-0.00527, 0.003324, -0.141399], [0.0, 0.0, 8.074973], [-0.000256, -0.055638, 16.13637], [2.7835, 2.7835, 8.074973], [2.783357, 2.728009, 16.139114], [-0.006366, 0.056818, 3.984317], [0.0, 0.0, 12.112459], [-0.000697, 0.082892, 20.150128], [2.7773, 2.835791, 4.097752], [2.7835, 2.7835, 12.112459], [2.783764, 2.868345, 20.154225], [2.781939, 5.573491, 2.031762], [2.78347, 5.566999, 10.093716], [2.783197, 5.574856, 18.179477], [-0.000744, 2.792201, 2.029156], [3e-05, 2.783499, 10.093716], [3e-05, 2.788629, 18.152132], [2.782617, 0.007933, 6.066406], [2.78353, 1e-06, 14.131202], [5.565796, 2.789001, 6.065975], [5.56697, 2.783501, 14.131202], [5.567563, 2.793812, 22.104421], [1.379644, 1.403253, 24.212014], [1.34385, 1.43965, 32.111266], [1.403738, 1.379351, 40.068969], [4.191896, 1.407062, 24.222375], [4.151273, 1.36775, 32.146468], [4.212372, 1.427589, 40.098197], [4.195702, 1.388784, 48.056983], [1.376389, 4.157961, 24.222711], [1.415727, 4.19925, 32.150349], [1.355828, 4.138153, 40.09791], [4.190314, 4.159075, 24.232647], [4.22315, 4.12735, 32.185551], [4.162941, 4.187157, 40.12747], [4.191707, 4.181495, 0.005324], [0.010277, 0.013301, 26.200775], [0.020175, 0.032599, 34.136855], [0.014799, 0.015106, 42.082502], [2.769465, 2.771268, 26.200505], [2.753797, 2.760869, 34.136855], [2.762541, 2.769444, 42.078933], [1.33904, 1.443788, 28.209402], [1.34385, 1.43965, 36.162444], [1.328095, 1.453002, 44.083348], [4.1488, 1.362945, 28.184564], [4.151273, 1.36775, 36.127242], [4.134263, 1.348997, 44.062308], [1.420161, 4.201125, 28.182735], [1.415727, 4.19925, 36.123361], [1.429718, 4.212833, 44.068487], [4.229335, 4.120318, 28.159823], [4.22315, 4.12735, 36.088158], [4.239471, 4.109956, 44.046945], [5.56333, 5.556247, 22.230104], [5.550072, 5.538692, 30.168444], [5.546825, 5.534401, 38.113748], [5.559144, 5.558417, 46.056582], [2.809109, 2.80165, 30.168377], [2.813203, 2.806131, 38.113748], [2.799038, 2.786655, 46.041104], [0.001034, 0.001926, 24.19911], [0.0, 0.0, 32.148408], [-0.00093, -0.001254, 40.093881], [2.783629, 2.783635, 24.200661], [2.7835, 2.7835, 32.148408], [2.783817, 2.784243, 40.090951], [2.781481, 2.786566, -0.049827], [-6.6e-05, -0.002265, 28.177654], [0.0, 0.0, 36.125301], [-0.000261, 0.00129, 44.061876], [2.784702, 2.78264, 28.178309], [2.7835, 2.7835, 36.125301], [2.782591, 2.783496, 44.054602], [2.785122, 5.564991, 26.19791], [2.786238, 5.564289, 34.136855], [2.783941, 5.566748, 42.077983], [0.003819, 2.780073, 26.257342], [0.003369, 2.779999, 34.136855], [0.003009, 2.783332, 42.081671], [2.782966, 0.011388, 22.1094], [2.781719, 0.001255, 30.165248], [2.780762, 0.002711, 38.113748], [2.781111, -0.000956, 46.067634], [5.563558, 2.786238, 30.168096], [5.563631, 2.787001, 38.113748], [5.564073, 2.779313, 46.080593]]}}, "run_times": ["r²SCAN relaxation of a strained layer in the DFT code, 4 runs (20 atoms): 19 to 35 s each on 16 vCPUs (AMD EPYC).", "r²SCAN bands and permittivity of a strained layer in the DFT code, 2 runs (20 atoms): 41 to 63 s each on 16 vCPUs (AMD EPYC).", "r²SCAN, HSE06, dielectric-dependent hybrid and spin–orbit levels of a strained layer in the DFT code, 2 runs (20 atoms): 129 to 307 s each on 16 vCPUs (Intel Xeon).", "r²SCAN relaxation of the superlattice (120 atoms): 517 s on 16 vCPUs (Intel Xeon)."]}